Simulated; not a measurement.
{"material": "amorphous Si₆₇La₁₉Al₁₄ oxynitride with 60% N", "nominal_atomic_percent": {"Al": 5.81, "La": 7.88, "N": 35.12, "O": 23.41, "Si": 27.78}, "how_its_cells_were_made": "The learned potential PET-MAD-S 1.6 cooled 6 melts of about 101 atoms (starting temperature 3700 to 4200 K) at 81 to 92 K/ps, with its pressure corrected to DFT's, to 45% of their starting temperature, and then to 300 K in a few ps. VASP, in r²SCAN+rVV10 without spin, then relaxed each glass's atoms and volume at 0 K. Springs kept the hot anions from pairing. So fast a quench leaves more disorder than a real glass has, and the composition may really crystallise or unmix.", "cell": "Number 6 of 6. One cell's values scatter about the glass's.", "atoms_in_the_cell": {"Al": 6, "La": 8, "N": 34, "O": 24, "Si": 27}, "structure": {"method": "A learned potential's quench, last relaxed in r²SCAN+rVV10 by our DFT code.", "cubic_cell_side_angstrom": 10.889, "positions_angstrom": {"Al": [[5.1, 5.82, 1.99], [9.3, 0.16, 2.04], [9.86, 9.83, 9.31], [8.95, 4.2, 0.14], [6.73, 6.74, 6.68], [9.12, 4.59, 5.2]], "La": [[8.65, 7.47, 2.11], [4.11, 1.57, 8.59], [1.23, 6.76, 9.85], [1.61, 8.9, 6.77], [9.89, 1.36, 6.35], [4.1, 2.16, 2.29], [0.28, 3.8, 2.6], [7.37, 3.85, 7.91]], "N": [[7.61, 5.18, 10.17], [5.28, 4.22, 4.25], [10.16, 0.24, 0.27], [3.87, 8.87, 4.74], [4.43, 10.45, 2.07], [5.49, 8.58, 9.15], [9.38, 5.12, 1.67], [2.53, 8.84, 2.6], [1.13, 4.99, 8.24], [7.54, 5.36, 5.65], [3.7, 6.26, 3.19], [1.95, 2.52, 9.4], [5.4, 6.42, 0.27], [2.71, 0.65, 3.84], [2.62, 3.57, 3.65], [8.68, 10.87, 4.68], [9.7, 3.94, 6.82], [6.28, 8.58, 6.6], [3.63, 8.64, 10.77], [8.14, 9.9, 8.59], [7.67, 3.14, 1.18], [7.99, 1.56, 9.85], [9.64, 7.95, 4.57], [0.06, 1.0, 2.65], [3.07, 4.73, 5.78], [6.93, 5.64, 2.75], [1.56, 7.33, 4.84], [6.07, 1.45, 4.24], [0.36, 10.42, 5.07], [7.46, 0.08, 2.24], [10.26, 3.03, 10.46], [5.24, 3.02, 6.69], [7.67, 7.18, 8.21], [5.82, 3.27, 9.88]], "O": [[2.89, 7.63, 8.38], [2.09, 2.61, 6.82], [5.89, 0.36, 8.53], [10.65, 6.6, 6.67], [9.83, 9.48, 2.62], [0.27, 8.78, 8.86], [1.32, 4.71, 0.41], [1.52, 2.2, 1.0], [10.53, 5.36, 4.41], [3.24, 10.16, 8.23], [5.75, 1.02, 0.46], [5.79, 6.99, 4.76], [7.81, 1.57, 7.24], [6.32, 9.58, 4.08], [1.98, 10.62, 0.68], [5.41, 5.67, 7.24], [3.61, 4.16, 8.34], [9.02, 7.67, 10.64], [6.28, 8.99, 0.83], [8.64, 3.58, 3.79], [0.77, 2.33, 4.79], [10.22, 0.7, 8.67], [9.81, 5.77, 9.02], [5.05, 4.22, 1.25]], "Si": [[6.92, 8.72, 8.17], [6.46, 5.53, 4.38], [7.16, 0.12, 3.96], [5.67, 2.76, 5.12], [8.04, 4.29, 2.4], [1.09, 3.25, 10.61], [3.8, 8.85, 8.98], [5.55, 8.62, 5.13], [2.83, 7.65, 3.81], [3.63, 4.86, 4.17], [6.06, 10.53, 1.41], [9.7, 1.49, 10.03], [7.46, 0.57, 8.49], [10.51, 5.22, 7.58], [3.46, 10.06, 3.53], [9.84, 9.61, 4.33], [2.04, 3.64, 8.19], [1.03, 0.73, 4.06], [5.95, 4.78, 10.73], [4.35, 4.52, 6.95], [2.13, 3.27, 5.29], [6.8, 2.26, 10.88], [3.11, 9.55, 1.18], [5.32, 8.04, 10.74], [8.45, 6.59, 9.55], [0.76, 0.71, 1.12], [10.84, 6.87, 5.02]]}}, "density": {"method": "The volume that VASP's r²SCAN+rVV10 gave after the learned potential's quench.", "known_error": "It was 4% from the measured density (root mean square) in 45 oxide glasses and dense films.", "g_per_cm3": 3.72}, "thermal_conductivity": {"method": "Calculated by the harmonic theory of Allen and Feldman, in r²SCAN+rVV10 without spin, by our plane-wave PAW DFT code. That relaxed the cell's atoms again at its volume, to 0.003 eV/Å, and found its force constants by perturbation theory, at 500 eV and Γ. They were interpolated to 4×4×4 wavevectors, with the long-ranged forces of the Born charges. A mode's diffusivity sums its couplings to the others by the heat flux, and we gave that sum's delta function a Gaussian's standard deviation of 1.5 meV, which is four spacings of the lower half of the modes. The modes have Bose–Einstein statistics, and the structure is frozen at every temperature. Anharmonicity, the long free paths of sound waves, any electrons' heat and a film's interfaces are left out.", "known_error": "It usually reads low, and it failed its check on films. For about 55 bulk oxide glasses at room temperature, it gave a median 0.8 of the measured value, and 0.65 to 1.1 for eight in ten. About a quarter of those were measured as diffusivities, which we multiplied by our own heat capacities. For 19 oxide and nitride films the median was 0.8 too, but that range was 0.5 to 1.6, and it predicted the changes between one laboratory's films no better than assuming none. In–Zn and In–Ga–Zn oxides read 0.45 to 0.75, and no oxide of Hf or Zr could be checked. Other temperatures are nearly unchecked, and the cold values can be much lower still, as Si₃N₄'s was at 100 K.", "at_300_k_w_per_m_k": 0.906, "along_x_y_and_z_at_300_k_w_per_m_k": [0.884, 0.977, 0.858], "by_temperature_w_per_m_k": {"100 K": 0.382, "150 K": 0.575, "200 K": 0.72, "250 K": 0.827, "300 K": 0.906, "400 K": 1.01, "500 K": 1.08, "600 K": 1.12}}, "dielectric_response": {"method": "Perturbation theory in r²SCAN+rVV10 by our DFT code, on a shifted 2×2×2 mesh, with the ions' part from the harmonic modes at Γ. One soft mode can dominate that part in a cell.", "known_error": "These weren't themselves checked against measurements. In 356 oxide cells both constants were a median 2% above those of a method in VASP, whose static constant erred by about 25% against measured oxides. That one was 1.6 to 1.8 times too high for five of nine films with much La or Zr, and only 0.4 to 0.6 of the four highest measured constants, those of Nb₂O₅, SrTa₂O₆, LaLuO₃ and a bismuth borate.", "electronic_dielectric_constant": 3.76, "static_dielectric_constant": 12.1, "mean_born_charges_e": {"Al": 2.67, "La": 4.03, "N": -2.4, "O": -2.14, "Si": 3.14}}, "run_times": ["r²SCAN+rVV10 relaxation, perturbation theory with a field and Allen–Feldman sums in our DFT code (99 atoms): 312 s on 16 vCPUs (AMD EPYC)."]}